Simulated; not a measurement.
{"formula": "TiSi2", "space_group": "Fddd", "property": "the elastic constants, and the bulk, shear and Young's moduli", "method": {"name": "small strains, starting from the crystal as relaxed in r²SCAN+D3", "program": "our DFT code", "run_in": "r²SCAN+D3", "as_run": ["Our DFT code strained the relaxed crystal, in r²SCAN+D3."], "in_general": "The cell is strained slightly along each independent direction, its atoms are relaxed, and the elastic constants are read from the stresses, in the ground state's own method and magnetic order. The moduli are Hill's means for a dense polycrystal at 0 K. They say how a perfect crystal gives at first, and nothing of when it yields or breaks. Our DFT code, VASP or ABINIT gives the forces and stresses, and our own scripts fit the constants to them. Outside our DFT code they also relax the atoms, and they correct VASP's stress for its cutoff."}, "notes": ["Our DFT code strained the relaxed crystal, in r²SCAN+D3."], "structure": {"origin_choice": 2, "cell": {"a": 4.744, "b": 8.162, "c": 8.479}, "sites": [["Ti", "8a", 0.125, 0.125, 0.125], ["Si", "16f", 0.125, 0.4622, 0.125]], "relaxed_in": "r²SCAN+D3", "starting_structure": "a measured one from the Crystallography Open Database"}, "values": {"bulk_modulus_in_GPa": 157, "shear_modulus_in_GPa": 128, "Young's_modulus_in_GPa": 302}, "notes_on_the_results": {"notes": ["Elastic constants in GPa (atoms relaxed under strains of about 2%, x along a and y in the plane of a and b): C₁₁ = 358, C₁₂ = 23.1, C₁₃ = 88.5, C₂₂ = 351, C₂₃ = 23.3, C₃₃ = 451, C₄₄ = 80.8, C₅₅ = 116, C₆₆ = 130.", "A polycrystal, by Hill's mean: bulk modulus 157 GPa, shear modulus 128 GPa, Young's modulus 302 GPa, Poisson's ratio 0.18."]}, "run_times": {"this_calculation": ["Our DFT code, r²SCAN+D3 relaxation in a fixed cell for the elastic constants, 6 runs (6 atoms, 14×14×14 k-mesh): from 23 s (4 steps) to 78 s (5 steps) on 16 vCPUs, summing to 3.5 min."]}}